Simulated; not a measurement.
{"formula": "CaRu2Al9", "space_group": "P6/mmm", "property": "orbital make-up of the electronic states", "method": {"name": "r²SCAN, with Löwdin's projections of the states", "program": "our DFT code", "known_error": "In our tests on 61 crystals, our DFT code and VASP agreed within 0.05 eV on a centre and 1 point on a share nine times in ten, but another choice of orbitals often changes a share by 10 to 60% of itself, and typically moves a centre by 0.1 eV, or by 0.3 for an early metal's d and 0.7 for a metal's p."}, "notes": ["Our DFT code projects the states on free atoms' orbitals, made orthogonal by Löwdin's method, and our own script averages over energy, so counts and shares are approximate.", "A shell's centre is the mean energy of the middle 80% of its filled states, over all its element's atoms, and its marks are the means around their 10% and 90% points. Its count includes its share of the bonds, so a formally empty shell has one too.", "Energies are from the Fermi level, and states are counted down to −12 eV, or −17 for Al 3p. A shell may have gaps between its marks, so its centre is a mean and needn't be a level. Weight in a distant band can pull a mark far out, and the centre too.", "Densities of states are of both spins, and are converged to about 5%, except beside narrow peaks and in dips. Those at the Fermi level are averaged over about 0.1 eV, so beside a steep edge they take in its tail.", "The rest of the states lies in shells that aren't named, such as most elements' outer s, or in no orbital, as between the atoms. Most metals' empty p shells aren't projected on, so their neighbours' counts and shares take in part of that weight.", "The empty d shell of Ca is projected on for the shares, and not for the counts.", "The d shell of Ca is wide enough to take in part of the neighbours' states, so its weight at the Fermi level can be too high."], "structure": {"cell": {"a": 8.528, "c": 3.245}, "sites": [["Ca", "1a", 0, 0, 0], ["Ru", "2c", "1/3", "2/3", 0], ["Al", "3f", 0.5, 0, 0], ["Al", "6m", 0.1948, 0.3896, 0.5]], "relaxed_in": "r²SCAN", "starting_structure": "a calculated one from the Alexandria database"}, "values": {"filled_shells": {"Ru 4d": {"electrons_per_atom": 7.7, "centre_eV": -3.01, "lower_mark_eV": -5.1, "upper_mark_eV": -1.3}, "Al 3p": {"electrons_per_atom": 2.2, "centre_eV": -3.78, "lower_mark_eV": -7.9, "upper_mark_eV": -0.9}}, "states_at_the_fermi_level_per_eV_per_atom": 0.23, "mean_states_per_eV_per_atom_in_ranges_from_the_fermi_level": {"−1.5 to 0 eV": 0.34, "−0.3 to 0 eV": 0.26, "0 to 0.3 eV": 0.21, "0 to 1.5 eV": 0.36}, "shares_at_the_fermi_level_percent": {"Al 3p": 46, "Ru 4d": 35, "Ca 3d": 8, "the rest": 11}, "states_at_the_fermi_level_per_eV_per_atom_of_its_element": {"Ca 3d": 0.22, "Ru 4d": 0.48, "Al 3p": 0.14}}, "ground_state": {"method": "r²SCAN", "program": "our DFT code", "energy_above_hull_meV_per_atom": 90, "magnetic_order": "none"}, "notes_on_the_results": {"notes": ["Within 1.5 eV of the Fermi level the density of states, per eV and atom and averaged over about 0.1 eV, is highest (0.58) at +1.45 eV. Within 1.5 eV of the Fermi level it is lowest (0.17) at −0.75 eV."]}, "run_times": {"this_property": ["Our DFT code, r²SCAN single point with density of states, 2 runs (12 atoms, 275 k-points, 1,620-point k-mesh for the density of states): 9 to 12 s each on 16 vCPUs (AMD EPYC).", "Of these, the runs added for the analysis of the shells (methods run: r²SCAN) used 2.4 vCPU-minutes.", "Of these, the runs added for the analysis of the Fermi level (methods run: r²SCAN) used 3.2 vCPU-minutes.", "A calculation may also rest on runs that weren't added for it."]}}